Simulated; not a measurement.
{"formula": "Ca3Pt3CuAs4", "space_group": "Pmmm", "property": "orbital make-up of the electronic states", "method": {"name": "r²SCAN, with Löwdin's projections of the states", "program": "our DFT code", "known_error": "In our tests on 61 crystals, our DFT code and VASP agreed within 0.05 eV on a centre and 1 point on a share nine times in ten, but another choice of orbitals often changes a share by 10 to 60% of itself, and typically moves a centre by 0.1 eV, or by 0.3 for an early metal's d and 0.7 for a metal's p."}, "notes": ["Our DFT code projects the states on free atoms' orbitals, made orthogonal by Löwdin's method, and our own script averages over energy, so counts and shares are approximate.", "A shell's centre is the mean energy of the middle 80% of its filled states, over all its element's atoms, and its marks are the means around their 10% and 90% points. Its count includes its share of the bonds, so a formally empty shell has one too.", "Energies are from the Fermi level, and states are counted down to −12 eV, or −17 for As 4s and As 4p. A shell may have gaps between its marks, so its centre is a mean and needn't be a level. Weight in a distant band can pull a mark far out, and the centre too.", "Densities of states are of both spins, and are converged to about 5%, except beside narrow peaks and in dips. Those at the Fermi level are averaged over about 0.1 eV, so beside a steep edge they take in its tail.", "The rest of the states lies in shells that aren't named, such as most elements' outer s, or in no orbital, as between the atoms. Most metals' empty p shells aren't projected on, so their neighbours' counts and shares take in part of that weight.", "The empty d shell of Ca is projected on for the shares, and not for the counts.", "The d shell of Ca is wide enough to take in part of the neighbours' states, so its weight at the Fermi level can be too high.", "These states are calculated without spin–orbit coupling, which would split Pt 5d."], "values": {"filled_shells": {"Pt 5d": {"electrons_per_atom": 9.1, "centre_eV": -3.63, "lower_mark_eV": -5.6, "upper_mark_eV": -1.8}, "Cu 3d": {"electrons_per_atom": 9.7, "centre_eV": -3.26, "lower_mark_eV": -4.5, "upper_mark_eV": -2.2}, "As 4s": {"electrons_per_atom": 1.7, "centre_eV": -11.87, "lower_mark_eV": -13.3, "upper_mark_eV": -5.9}, "As 4p": {"electrons_per_atom": 4.0, "centre_eV": -3.98, "lower_mark_eV": -6.7, "upper_mark_eV": -0.9}}, "states_at_the_fermi_level_per_eV_per_atom": 0.23, "mean_states_per_eV_per_atom_in_ranges_from_the_fermi_level": {"−1.5 to 0 eV": 0.41, "−0.3 to 0 eV": 0.24, "0 to 0.3 eV": 0.27, "0 to 1.5 eV": 0.29}, "shares_at_the_fermi_level_percent": {"As 4p": 40, "Pt 5d": 22, "Ca 3d": 19, "Cu 3d": 4, "As 4s": 3, "the rest": 13}, "states_at_the_fermi_level_per_eV_per_atom_of_its_element": {"Ca 3d": 0.16, "Pt 5d": 0.19, "Cu 3d": 0.099, "As 4s": 0.018, "As 4p": 0.26}}, "structure": {"cell": {"a": 4.052, "b": 4.232, "c": 12.609}, "sites": [["Ca", "1a", 0, 0, 0], ["Ca", "2r", 0, 0.5, 0.2945], ["Pt", "1h", 0.5, 0.5, 0.5], ["Pt", "2s", 0.5, 0, 0.1889], ["Cu", "1c", 0, 0, 0.5], ["As", "2s", 0.5, 0, 0.3814], ["As", "2t", 0.5, 0.5, 0.0995]], "relaxed_in": "r²SCAN", "starting_structure": "a calculated one, made by putting other elements into a structure from the Materials Project or the Crystallography Open Database and relaxing it with the learned potential PET-OMat"}, "ground_state": {"method": "r²SCAN", "program": "our DFT code", "energy_above_hull_meV_per_atom": 53, "magnetic_order": "none"}, "notes_on_the_results": {"notes": ["Within 1.5 eV of the Fermi level the density of states, per eV and atom and averaged over about 0.1 eV, is highest (0.57) at −1.10 eV. Within 1.5 eV of the Fermi level it is lowest (0.23) at −0.10 eV."]}, "run_times": {"this_property": ["Our DFT code, r²SCAN single point with density of states, 2 runs (11 atoms, 243 k-points, 1,536-point k-mesh for the density of states): 27 to 49 s each on 16 vCPUs.", "Of these, the runs added for the analysis of the shells (methods run: r²SCAN) used 7.2 vCPU-minutes.", "Of these, the runs added for the analysis of the Fermi level (methods run: r²SCAN) used 13 vCPU-minutes.", "A calculation may also rest on runs that weren't added for it."]}}